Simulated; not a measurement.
{"formula": "RbAs", "space_group": "P2_12_12_1", "property": "Pockels effect", "method": {"name": "r²SCAN perturbation theory for χ⁽²⁾, the Raman tensors and the Born charges, and r²SCAN+rVV10 finite displacements for the vibrations at Γ, in a clamped cell at 0 K and at low optical frequency", "program": "The DFT code, with our own scripts for combining those by Veithen, Gonze and Ghosez's formula", "known_error": "In our tests on three crystals whose gaps in r²SCAN are under 1.5 eV, CdSe's r was 0.9 times the measured one, GaAs's 1.4 times, and CuCl's had the wrong sign."}, "notes": ["r is in Voigt's notation, with x, y and z along a, b and c. Symmetry gives the entries that aren't listed, and all change sign in the inverted crystal.", "Each largest value is over all polarisations of the light and directions of the field. The field's sense, which isn't given, is the one that makes r positive, and its parts' signs follow that.", "A field E changes the refractive index n by −n³rE/2."], "caution": "The crystal's structure or ground state is in some doubt; see the notes after the results.", "values": {"largest_r_pm_per_V": 1.16, "largest_n3r_pm_per_V": 18.9, "largest_n3r_over_the_permittivity_along_the_field_pm_per_V": 2.11, "of_the_largest_r": {"light_polarised": "at θ = 45° from z and φ = 90° from x", "field": "along a", "electrons_part_pm_per_V": 0.77, "ions_part_pm_per_V": 0.39, "clamped_permittivity_along_the_field": 12.5, "vibrations_that_give_most": [{"frequency_cm-1": 61, "part_pm_per_V": 0.75, "kinetic_energy": "58% on As and 42% on Rb"}, {"frequency_cm-1": 113, "part_pm_per_V": -0.69, "kinetic_energy": "67% on As and 33% on Rb"}]}, "of_the_largest_n3r": {"light_polarised": "at θ = 58° from z and φ = 0° from x", "field": "along b", "refractive_index": 2.726, "r_pm_per_V": 0.93, "electrons_part_pm_per_V": 0.38, "ions_part_pm_per_V": 0.56, "vibrations_that_give_most": [{"frequency_cm-1": 98, "part_pm_per_V": 0.32, "kinetic_energy": "55% on Rb and 45% on As"}, {"frequency_cm-1": 41, "part_pm_per_V": 0.3, "kinetic_energy": "81% on Rb and 19% on As"}]}, "r_pm_per_V": {"r41": 1.16, "r52": 1.03, "r63": 0.22}, "electrons_parts_pm_per_V": {"r41": 0.77, "r52": 0.42, "r63": 0.42}, "ions_parts_pm_per_V": {"r41": 0.39, "r52": 0.61, "r63": -0.2}, "refractive_indices_for_light_polarised": {"along a": 3.045, "along b": 2.242, "along c": 2.233}}, "structure": {"cell": {"a": 6.56, "b": 6.88, "c": 11.98}, "sites": [["Rb", "4a", 0.0959, 0.1122, 0.4153], ["Rb", "4a", 0.1723, 0.3378, 0.78], ["As", "4a", 0.0913, 0.5727, 0.5286], ["As", "4a", 0.1738, 0.1811, 0.1086]], "relaxed_in": "r²SCAN+rVV10", "starting_structure": "a measured one from the Crystallography Open Database"}, "ground_state": {"method": "r²SCAN+rVV10", "program": "dft", "energy_above_hull_meV_per_atom": 0, "magnetic_order": "none"}, "notes_on_the_results": {"notes": ["The electrons' response keeps r²SCAN's own gap, which is about 0.9 eV on its k-mesh, though a mesh can miss the band edges. The cell is clamped, as above its acoustic resonances, so the part that a piezoelectric strain adds is left out.", "The ratio of n³r to the clamped permittivity along the field is largest for about the same light and field as n³r. That permittivity is 8.98.", "The remaining notes are on the crystal's structure and ground state.", "At its size, the gap in r²SCAN+rVV10 is typically 20 to 40% too narrow, by our tests, and can be under half the real one."]}, "run_times": {"this_property": ["r²SCAN DFPT Raman tensors and χ⁽²⁾ with their ground state (16 atoms, 32 k-points, 405-point k-mesh for the density and further k-points of its own for the field's response): 27 min on 16 vCPUs (Intel Xeon).", "r²SCAN+rVV10 finite-difference Γ-point phonons with their ground state (16 atoms, 48 k-points): 2.4 min on 16 vCPUs (AMD EPYC).", "r²SCAN DFPT permittivity and Born charges with their ground state (16 atoms, 48 k-points, further k-points of its own for the field's response): 3.3 min on 4 vCPUs (Intel Xeon 6975P-C).", "Together these used 8.1 vCPU-hours."]}}